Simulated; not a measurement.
{"formula": "BaYSe2F", "space_group": "P4/mmm", "property": "dielectric response", "method": {"name": "r²SCAN perturbation theory for the field, and r²SCAN+rVV10 finite displacements for the vibrations, at 0 K", "program": "dft", "known_error": "In our tests against measurements, in r²SCAN, electronic permittivities of main-group and closed-shell compounds were typically 4% too high (65 crystals), and static ones from 20 to 40 were 16% off (20, mostly measured at room temperature)."}, "notes": ["The indices and the reflectance, at normal incidence, hold well below the gap and above the vibrations, and the polarisability is by Clausius and Mossotti's relation. A single permittivity is a mean over directions, and the single index and the reflectance follow from the mean electronic permittivity. The principal indices are listed lowest first, and the birefringence is their spread.", "Tensors have x along a and y in the plane of a and b, and a Born tensor is that of the atom at its site's listed position, with a row for each direction of the field.", "The listed frequencies are harmonic, at Γ and transverse, with each degenerate set given once. Stability away from Γ wasn't calculated.", "The remaining notes are on the crystal's structure and ground state.", "The gap in r²SCAN+rVV10 is typically 20 to 30% too narrow, by our tests."], "values": {"static_permittivity": 26.0, "electronic_permittivity": 5.06, "ionic_permittivity": 21.0, "refractive_index": 2.25, "principal_refractive_indices": [2.032, 2.349, 2.349], "birefringence": 0.317, "reflectance_below_the_gap": 0.148, "electronic_polarisability_Å3_per_formula_unit": 18.4, "static_permittivity_tensor": [[30.6, 0, 0], [0, 30.6, 0], [0, 0, 17.0]], "electronic_permittivity_tensor": [[5.52, 0, 0], [0, 5.52, 0], [0, 0, 4.13]], "born_charges_e": [{"site": "Ba", "mean": 2.74, "tensor": [[2.66, 0, 0], [0, 2.66, 0], [0, 0, 2.92]]}, {"site": "Y", "mean": 4.1, "tensor": [[4.57, 0, 0], [0, 4.57, 0], [0, 0, 3.17]]}, {"site": "Se", "mean": -2.58, "tensor": [[-3.56, 0, 0], [0, -2.56, 0], [0, 0, -1.62]]}, {"site": "F", "mean": -1.68, "tensor": [[-1.11, 0, 0], [0, -1.11, 0], [0, 0, -2.84]]}], "infrared_active_frequencies_cm-1": [45, 62, 80, 87, 125, 224, 441], "permittivity_that_each_adds": [8.88, 3.06, 4.13, 0.89, 2.48, 1.22, 0.32], "other_optical_frequencies_cm-1": [51], "highest_polar_longitudinal_frequency_cm-1": 492}, "structure": {"cell": {"a": 5.564, "c": 4.335}, "sites": [["Ba", "1a", 0, 0, 0], ["Y", "1d", 0.5, 0.5, 0.5], ["Se", "2e", 0, 0.5, 0.5], ["F", "1c", 0.5, 0.5, 0]], "relaxed_in": "r²SCAN+rVV10", "starting_structure": "a calculated one from the Alexandria database"}, "ground_state": {"method": "r²SCAN+rVV10", "program": "dft", "energy_above_hull_meV_per_atom": 53, "magnetic_order": "none"}, "notes_on_the_results": {"notes": ["Of the 21.0 that the ions add to the mean permittivity, 8.88 comes from the vibration at 45 cm⁻¹ (kinetic energy 47% Ba, 31% F and 12% Se), 4.13 from that at 80 cm⁻¹ (77% Se and 14% Ba) and 3.06 from that at 62 cm⁻¹ (66% Ba, 21% Se and 11% Y). The polar vibrations' mean frequency, weighted by what each adds and taken over inverse squares, is 59 cm⁻¹.", "The lowest optical vibration's kinetic energy is 47% Ba, 31% F and 12% Se, and the highest one's 86% F and 14% Y.", "The structure's symmetry forbids piezoelectricity."]}, "run_times": {"this_property": ["r²SCAN+rVV10 finite-difference Γ-point phonons with their ground state (5 atoms, 108 k-points): 20 s on 16 vCPUs (Intel Xeon).", "r²SCAN DFPT permittivity and Born charges with their ground state (5 atoms, 108 k-points, further k-points of its own for the field's response): 27 s on 4 vCPUs (Intel Xeon).", "Together these used 7.1 vCPU-minutes."]}}